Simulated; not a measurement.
{"formula": "BaIrSn3", "space_group": "I4mm", "property": "surface energy and work function", "of": {"face": "(0 0 1)", "terminations": ["Ba, with Sn at 0.84 Å beneath it as cut", "Ir, with 2 Sn at 1.05 Å beneath it as cut"]}, "method": {"name": "r²SCAN on a slab", "program": "our DFT code", "known_error": "In our r²SCAN tests, work functions were 0.2 eV too low on average and up to 0.7 (37 faces of 16 crystals), and five elements' mean surface energies within 21% of measurement; compounds' are untested."}, "notes": ["The surface stress is rough: in our test on one face of a metal, it went from 0.8 to 1.9 N/m with the mesh and the thickness.", "The cut breaks 16.7 Ba–Ir (3.87 Å), 16.7 Ba–Sn (3.71 Å) and 4.2 Ir–Sn (2.58 Å) bonds per nm², for the two new faces together.", "The slab's two sides differ, so its energy and stress are their means, and any pair of numbers is in the order of the terminations.", "The slab is bare and stoichiometric. A learned potential (PET-OMat) chose its cut and starting positions, from which r²SCAN relaxed it, with its middle held. A reconstruction may have been missed, and no other thickness was tried.", "The values leave out spin–orbit coupling."], "caution": "Some of these results are doubtful; see the notes after them.", "structure": {"cell": {"a": 4.892, "c": 11.143}, "sites": [["Ba", "2a", 0, 0, 0], ["Ir", "2a", 0, 0, 0.3438], ["Sn", "2a", 0, 0, 0.5754], ["Sn", "4b", 0, 0.5, 0.2494]], "relaxed_in": "r²SCAN", "starting_structure": "a calculated one, made by putting other elements into a structure from the Materials Project or the Crystallography Open Database and relaxing it with the learned potential PET-OMat", "slab": {"atoms": 15, "thickness_A": 16.7, "surface_cell": {"a": 4.89, "b": 4.89, "gamma": 90.0}}}, "values": {"mean_surface_energy_J_per_m2": 1.05, "work_function_eV": [2.23, 4.94], "mean_tensile_surface_stress_averaged_over_directions_N_per_m": -0.2, "outer_atoms_move_out_from_slab_middle_A": [{"Ba": -0.18}, {"Ir": -0.19}]}, "ground_state": {"method": "r²SCAN", "program": "our DFT code", "energy_above_hull_meV_per_atom": 0, "magnetic_order": "none"}, "repeats": [{"of": "a slab", "report": ["VASP repeated this slab, with its atoms where our DFT code left them. Its figures, with our DFT code's in brackets, are: surface energy 1.04 J/m² (1.05 J/m²); surface stress -0.2 N/m (-0.2 N/m); work function 2.23 and 4.93 eV (2.23 and 4.94 eV).", "Its runs were for 2 slabs together."]}], "notes_on_the_results": {"notes": ["The final run, on a finer mesh than the relaxation's, leaves forces of up to 0.11 eV/Å, so the moves are rough.", "Another cut of this face gives 1.04 J/m², as the mean of its two sides."]}, "run_times": {"this_property": ["The learned potential PET-OMat, first guess at the structure, which DFT may not use (5 atoms): 10 s on 4 vCPUs (AMD EPYC).", "The learned potential PET-OMat, screening and relaxations of candidate slabs, 3 runs (at most 112 atoms): from 28 s (1 face) to 2.6 min (12 faces) on 16 vCPUs, summing to 3.6 min.", "Our DFT code, r²SCAN relaxation in a fixed cell, 5 runs (cell with vacuum): from 27 s (15 atoms, 64 k-points, 5 steps) to 2.2 min (30 atoms, 24 k-points, 7 steps) on 16 vCPUs, summing to 6.2 min.", "Our DFT code, r²SCAN single point, 8 runs: from 28 s (15 atoms, 144 k-points, cell with vacuum) to 93 s (30 atoms, 54 k-points, cell with vacuum) on 16 vCPUs (Intel Xeon), summing to 8.6 min.", "Our DFT code, r²SCAN single point, 2 runs (5 atoms): 21 s (12×12×12 k-mesh) and 78 s (2,160 k-points) on 4 vCPUs (Intel Xeon).", "Together these used 5.0 vCPU-hours.", "These runs were for 5 cuts of its faces together."]}}